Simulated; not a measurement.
{"property": "migration barrier of a dopant or an impurity", "host": "TiN", "host_structure": "rock-salt", "guest": "Re", "defect": "Re on a site of Ti, paired with a vacancy of Ti", "definition": "The highest point of the lowest path that was found on which the guest can travel without end in at least one direction, counted from the defect's lowest form (a form is a relaxed local minimum). As for diffusion in equilibrium, the path needn't pass through that form, though a guest that starts there has to get out of it first. Only paths on which the vacancy stays within 4.3 Å of the guest's site count, so the path has any way that the vacancy needs round the guest as well as their exchange. At most one host atom may be on a site of another element, and it has to stay near the guest. It leaves out the energy to form the vacancy.", "method": "Plane-wave PAW DFT in our DFT code, on the host's r²SCAN lattice, with the supercell fixed and all atoms free. Forms were relaxed from many starts and joined by climbing-image elastic bands, in r²SCAN at 420 eV, in 128 sites with 2×2×2 k-points. In all it took 9 relaxations and 7 bands in r²SCAN. r²SCAN's barrier is from single points on the deciding structures, at 520 eV with 4×4×4 k-points. It has no spin polarisation. There is no zero-point, thermal, spin–orbit or added dispersion term.", "known_errors": "r²SCAN missed 10 measured activation energies of solutes in Cu and Al by 0.23 eV on average (at worst 0.56 too low). No other host was checked. The search can miss a lower form or path. A second one, with other random starts and twice the effort, moved 3 of 97 barriers by over 0.1 eV. VASP, on the same structures, came within 0.02 eV of 18 r²SCAN barriers of closed-shell defects in hosts with a gap, on average, and 0.11 at worst.", "migration_barrier_eV": {"r2SCAN": 4.09}, "r2SCAN_barrier_is_for_travel": "in all three dimensions", "highest_hop_in_which_the_guest_moves": {"top_over_the_lowest_form_eV": {"r2SCAN": 4.09}, "top_over_its_own_lower_end_in_r2SCAN_as_relaxed_eV": 4.02}, "directions": {"about": "These are r²SCAN's as relaxed, and those by extent count from form A. Directions and planes are in the conventional cell, and stand for their equivalents, which together may span more dimensions than one path does. All but the lowest had a lighter search, and so are upper bounds.", "r2SCAN_barriers_by_extent_of_travel_eV": {"in all three dimensions": 4.11}}, "path": {"about": "Structures and energies here are r²SCAN's as relaxed, before the final single points, and energies count from form A. A letter stands for all of a form's copies by symmetry, and a hop may be taken either way. Up to five of the lowest forms are listed, with those on the path. Other atoms than those named may lie well off their sites.", "forms": {"A": {"r2SCAN_energy_eV": 0.0, "is": "Re on a site of Ti, with a site of Ti empty 4.2 Å from its own. Nearest to the guest are 6 N at 2.14 to 2.16 Å."}, "B": {"r2SCAN_energy_eV": 0.09, "is": "Re on a site of Ti, with a site of Ti empty 3.0 Å from its own. Nearest to the guest are 6 N at 2.10 to 2.20 Å."}, "C": {"r2SCAN_energy_eV": 4.38, "is": "Re on a site of Ti, with a site of Ti empty 4.2 Å from its own. Nearest to the guest are 5 N at 2.13 to 2.29 Å."}}, "hops": [{"hop": 1, "between": ["B", "A"], "largest_moves": "Ti by 2.8 Å", "r2SCAN_energies_along_it_eV": [0.09, 1.1, 3.04, 3.82, 3.36, 1.92, 0.5, 0.01]}, {"hop": 2, "between": ["B", "B"], "largest_moves": "Re by 2.8 Å", "r2SCAN_energies_along_it_eV": [0.09, 0.7, 2.36, 3.63, 4.11, 3.63, 2.37, 0.67, 0.11], "is_the_highest": true, "its_moments_or_occupations_change_on_the_way": true}], "a_sequence_of_hops_that_repeats": [1, 2, 1], "at_the_highest_saddle": "Nearest to the guest are 4 N at 1.89 to 2.09 Å."}, "r2SCAN_as_relaxed_by_sites_in_the_supercell_eV": {"128": 4.11}, "structures": {"about": "The cells are the host's r²SCAN ones. The atoms are those within 4.5 Å of the guest, in Å from it, as r²SCAN relaxed them. The saddle needn't lie beside the lowest form.", "space_group": "Fm-3m (225)", "conventional_cell_ang": [[4.233, 0.0, 0.0], [0.0, 4.233, 0.0], [0.0, 0.0, 4.233]], "supercell_ang": [[0.0, 8.465, 8.465], [8.465, 0.0, 8.465], [8.465, 8.465, 0.0]], "lowest_form": ["Re 0.00 0.00 0.00", "N 0.01 0.01 -2.14", "N 0.01 0.00 2.15", "N -2.14 0.01 0.11", "N 0.01 -2.15 0.11", "N 0.01 2.15 0.11", "N 2.16 0.01 0.11", "Ti -2.06 0.01 -1.99", "Ti 0.01 -2.07 -1.99", "Ti 0.01 2.09 -2.00", "Ti 2.10 0.01 -2.00", "Ti -2.09 -2.10 0.10", "Ti -2.10 2.12 0.09", "Ti 2.12 -2.11 0.09", "Ti 2.12 2.11 0.09", "Ti -2.05 0.01 2.28", "Ti 0.01 -2.06 2.28", "Ti 0.01 2.07 2.28", "Ti 2.07 0.00 2.28", "N -2.10 -2.11 -2.01", "N -2.10 2.12 -2.01", "N 2.13 -2.11 -2.02", "N 2.13 2.12 -2.02", "N -2.10 -2.11 2.21", "N -2.10 2.12 2.21", "N 2.12 -2.11 2.21", "N 2.12 2.12 2.21", "Ti 0.01 0.01 -4.22", "Ti -4.26 0.01 0.11", "Ti 0.01 -4.27 0.11", "Ti 0.01 4.28 0.11", "Ti 4.28 0.01 0.11"], "highest_saddle": ["Re 0.00 0.00 0.00", "N 1.28 -1.29 -0.50", "N -1.29 1.28 -0.50", "N 0.99 0.99 1.55", "N -1.00 -1.00 1.54", "Ti -1.18 1.18 1.79", "Ti 1.18 -1.18 1.79", "Ti -1.03 1.03 -2.55", "Ti 1.03 -1.03 -2.55", "N 1.05 1.05 -2.57", "N -1.06 -1.06 -2.57", "N 1.04 3.25 -0.45", "N 3.25 1.04 -0.45", "N -3.25 -1.05 -0.45", "N -1.05 -3.25 -0.45", "Ti -1.04 3.25 -0.47", "Ti 3.25 -1.04 -0.47", "Ti -3.26 1.04 -0.47", "Ti 1.04 -3.26 -0.47", "Ti 1.06 3.17 1.61", "Ti 3.17 1.06 1.61", "Ti -3.17 -1.06 1.62", "Ti -1.06 -3.17 1.62", "N -1.08 3.21 1.68", "N 3.21 -1.08 1.68", "N -3.22 1.07 1.68", "N 1.07 -3.22 1.68", "Ti -1.05 -1.05 3.75", "Ti 1.05 1.05 3.76", "N -1.07 1.07 3.81", "N 1.07 -1.07 3.81", "Ti 1.05 3.12 -2.51", "Ti 3.12 1.05 -2.51", "Ti -3.12 -1.05 -2.51", "Ti -1.05 -3.12 -2.51", "N -1.07 3.18 -2.57", "N 3.18 -1.07 -2.57", "N -3.19 1.06 -2.57", "N 1.06 -3.19 -2.57", "Ti 3.12 3.12 -0.45", "Ti -3.13 -3.13 -0.46"]}, "warnings_in_any_run_including_those_set_aside": {"cutoff_below_recommended": "The cutoff of 420 eV is below the recommended 500 eV.", "neb_end_point": "The last end point has a residual force of 0.104 eV/Å, so the barrier from this end point is underestimated.", "neb_electronic_states": "The barrier may be based on energies from two different electronic states."}, "run_times": ["a stretch of the search, which is many r²SCAN relaxations and elastic bands, in our DFT code, 2 runs (127 atoms): 1,663 to 4,925 s each on 16 vCPUs (AMD EPYC).", "r²SCAN single point, at the higher cutoff and on the finer mesh, in our DFT code, 4 runs (127 atoms): 390 to 400 s each on 16 vCPUs (AMD EPYC)."]}